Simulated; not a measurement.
{"formula": "YbPdBi", "space_group": "F-43m", "property": "plasma frequency and Fermi velocity", "method": {"name": "r²SCAN+rVV10", "program": "The DFT code and BoltzTraP2 26.3.1", "known_error": "In our tests on 28 metals, its plasma frequencies missed the measured ones by 13% in the median and were mostly too high, most of all in the magnets Fe and FeSn, at 1.7 and 2.6 times the measured."}, "notes": ["BoltzTraP2 interpolated the bands from 1221 irreducible k-points. The sums over the Fermi surface are at 300 K, without spin–orbit coupling, averaged over magnetic domains. The plasma frequency is Drude's, unscreened. All electrons are taken to have one mean free path λ, which isn't calculated. Correlations that make electrons heavier are left out.", "These are the figures of the magnetic order that is given, and can change much with that order.", "The remaining notes are on the crystal's structure and ground state.", "r²SCAN binds trivalent Yb too weakly, by about 0.6 eV for each Yb atom beyond its usual error, and divalent YbCl₂ by 0.4, in our tests against measurement. It also puts Yb's filled 4f levels too high, which narrows the gap of a compound of divalent Yb or closes it.", "r²SCAN+rVV10 can give a metal moments that are too large, or that the real one lacks, and can choose the wrong order."], "caution": "The crystal's structure or ground state is in some doubt; see the notes after the results.", "structure": {"cell": {"a": 6.662}, "sites": [["Yb", "4a", 0, 0, 0], ["Pd", "4c", 0.25, 0.25, 0.25], ["Bi", "4b", 0.5, 0.5, 0.5]], "relaxed_in": "r²SCAN+rVV10", "starting_structure": "a calculated one from the Materials Project"}, "values": {"plasma_frequency_eV": 2.46, "rms_fermi_velocity_1e5_m_per_s": 1.34, "resistivity_times_mean_free_path_1e-16_ohm_m2": 20.3}, "ground_state": {"method": "r²SCAN+rVV10", "program": "dft", "energy_above_hull_meV_per_atom": 0, "magnetic_order": "antiferromagnetic", "kind_of_order_is_decided_in_this_method": false}, "notes_on_the_results": {"notes": ["On their own k-mesh, these sums have 3.18 states per eV and atom at the Fermi level.", "The remaining notes are on the crystal's structure and ground state.", "Learned potentials relaxed some other structures of this formula and put them higher, and DFT didn't calculate them, so one may still be lower.", "The magnetic order is undecided, since the lowest states are too close to rank with confidence.", "Spin–orbit coupling takes the ground state's density of states at the Fermi level from 2.07 to 4.07 per eV per atom. So large a change may come from a sharp peak, and is then unreliable.", "Spin–orbit coupling takes the ground state's largest spin moment from 0.38 to 0.26 μB."]}, "run_times": {"this_property": ["r²SCAN+rVV10 single point with band energies, 13 runs (12 atoms, 864 k-points, spin-polarised): from 16 min (bands at 305 k-points) to 26 min (bands at 306 k-points) on 16 vCPUs (AMD EPYC), summing to 4.5 h.", "BoltzTraP2, band interpolation and Boltzmann transport, 5 runs (12 atoms): from 8 s (18 bands, 30 irreducible k-points) to 25 s (20 bands, 1,221 irreducible k-points) on 4 vCPUs (AMD EPYC), summing to 73 s.", "Together these used 73 vCPU-hours."]}}